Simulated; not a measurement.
{"formula": "C26H38Ge2N4", "space_group": "P-1", "property": "spin–orbit splittings at the band edges", "method": {"name": "r²SCAN with spin–orbit coupling", "program": "dft", "known_error": "In our tests on 11 semiconductors with no atom heavier than tellurium, r²SCAN's split-off energies were typically 5% under the measured ones (in Carrier and Wei, arXiv:cond-mat/0403409), while its gaps are usually too narrow, and its spin splittings have had only one test against measurement (Sakano et al., arXiv:1205.3005)."}, "notes": ["The bands, and so the gap, were made self-consistent with spin–orbit coupling, with no atom moved.", "The crystal has an inversion, which with time reversal keeps every level twofold, so no band's spins are split.", "Coordinates of k are in the reciprocal axes of the conventional cell.", "The remaining notes are on the crystal's structure and ground state.", "In a crystal of molecules, the gap in r²SCAN+rVV10 was typically 35 to 45% narrower than by G₀W₀ in our tests."], "structure": {"cell": {"a": 5.765, "b": 6.193, "c": 18.232, "alpha": 98.64, "beta": 91.24, "gamma": 99.88}, "sites": [["N", "2i", 0.0379, 0.0924, 0.3807], ["N", "2i", 0.1039, 0.1411, 0.7427], ["H", "2i", 0.0282, 0.4814, 0.5824], ["H", "2i", 0.0773, 0.8249, 0.838], ["H", "2i", 0.1045, 0.1524, 0.4962], ["H", "2i", 0.1189, 0.4969, 0.2152], ["H", "2i", 0.1078, 0.8827, 0.936], ["H", "2i", 0.1828, 0.6587, 0.1091], ["H", "2i", 0.2093, 0.8929, 0.0632], ["H", "2i", 0.2094, 0.4371, 0.8163], ["H", "2i", 0.2244, 0.6552, 0.5338], ["H", "2i", 0.2001, 0.2796, 1.002], ["H", "2i", 0.2397, 0.9288, 0.1614], ["H", "2i", 0.22, 0.5018, 0.9505], ["H", "2i", 0.296, 0.3239, 0.4461], ["H", "2i", 0.3577, 0.9353, 0.8823], ["H", "2i", 0.4053, 0.2491, 0.8114], ["H", "2i", 0.4087, 0.9771, 0.4534], ["H", "2i", 0.4439, 0.3382, 0.9468], ["H", "2i", 0.4397, 0.4077, 0.2901], ["H", "2i", 0.4079, 0.3493, 0.5925], ["Ge", "2i", 0.2018, 0.8931, 0.6885], ["C", "2i", 0.0394, 0.5772, 0.5363], ["C", "2i", 0.0752, 0.7856, 0.2921], ["C", "2i", 0.1112, 0.2445, 0.449], ["C", "2i", 0.1216, 0.1756, 0.8833], ["C", "2i", 0.143, 0.8261, 0.1125], ["C", "2i", 0.1567, 0.9196, 0.3612], ["C", "2i", 0.1695, 0.9411, 0.8849], ["C", "2i", 0.1782, 0.6008, 0.2676], ["C", "2i", 0.2179, 0.2603, 0.8124], ["C", "2i", 0.2539, 0.3329, 0.9494], ["C", "2i", 0.3436, 0.8708, 0.4019], ["C", "2i", 0.3611, 0.5514, 0.3097], ["C", "2i", 0.4455, 0.687, 0.3761]], "relaxed_in": "r²SCAN+rVV10", "starting_structure": "a measured one from the Crystallography Open Database"}, "values": {"r²SCAN_gap_without_the_coupling_eV": 2.47, "r²SCAN_gap_with_the_coupling_eV": 2.47, "valence_top_at": "zone-boundary point k = (0, 0.5, 0)", "conduction_bottom_at": "zone-boundary point k = (0.5, −0.5, 0)", "valence_spin_splitting_meV": 0, "valence_spin_splitting_coefficient_α_eV_Å": 0, "conduction_spin_splitting_meV": 0, "conduction_spin_splitting_coefficient_α_eV_Å": 0}, "ground_state": {"method": "r²SCAN+rVV10", "program": "dft", "energy_above_hull_meV_per_atom": 110, "magnetic_order": "none"}, "notes_on_the_results": {"notes": ["Without the coupling, neither edge is a threefold level that lies clear of the other bands, so no split-off energy is given."]}, "run_times": {"this_property": ["r²SCAN single point, 2 runs (70 atoms): 6 s (16 k-points) and 14 s (72 k-points) on 16 vCPUs (AMD EPYC).", "r²SCAN single point with band energies, 3 runs (70 atoms, 16 k-points): from 8 s (bands at 15 k-points) to 26 s (bands at 60 k-points) on 16 vCPUs, summing to 50 s.", "r²SCAN+SOC single point with band energies (70 atoms, 16 k-points, with a search for the band edges over many further k-points): 18 s on 16 vCPUs (AMD EPYC).", "Together these used 23 vCPU-minutes."]}}